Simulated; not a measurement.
{"compound": "Zn(hfac)2", "formula": "C10H2F12O4Zn", "g_per_mol": 479.5, "ligands_with_charges_guessed_from_their_bond_lengths": {"hfac": "FC(F)(F)C(=O)C=C([O-])C(F)(F)F, bound by 2 O"}, "crystal": "The start is a measured structure (at 173 K, Evgeny V. Dikarev et al., 2005, doi:10.1021/ja051265m; COD 4111666). Some of its sites were disordered, and only one of each was kept. As it's used here, it's in C2/c and is made of molecules, with 4 C10H2F12O4Zn in a primitive cell.", "method": "Plane-wave PAW DFT in VASP 6.6.1, at 520 eV, without spin–orbit coupling. rev-vdW-DF2 relaxed the crystal, with its cell and in its starting symmetry unless a mode at Γ proved clearly unstable, and the free molecule. r²SCAN-D4, r²SCAN+rVV10 and, in all but the dearest crystals, PBE0-D4 are single points on those structures. The compound is taken to stay this crystal and to evaporate whole: melting, other crystal forms, the loss of a ligand and decomposition weren't calculated, so a value doesn't show that it can be sublimed. Each molecule is in a cube that keeps it over 9 Å from its images, with a dipole correction. The crystal's k-mesh is 2×2×1 for its energies, in a primitive cell of 7.4×10.9×19.7 Å, and repeats over at least 10.5 Å for its relaxation. PBE0's exact exchange is cut off at 7 Å in both phases. No larger or smaller molecule was tried in the vapour. Every method shares rev-vdW-DF2's harmonic vibrations. The crystal has no thermal expansion or disorder, which overstates the entropy of sublimation and the pressure. The gas is ideal, with one conformer and any mirror image. Above its melting point the real pressure is the liquid's, which is lower. The vibrations come from finite differences, of 0.007 Å in the gas and 0.015 Å in the crystal, in a cell of 348 atoms at one k-point, with Phonopy and no dipole–dipole correction. Imaginary modes count as real, and none as under 8 cm⁻¹. By our own approximation, each group that can turn has a weak further spring, so that its entropy tends to a free rotor's and doesn't grow without limit.", "known_errors": ["In a check against measurements, rev-vdW-DF2 met our marks for enthalpies and temperatures, but missed our mark for changes between like compounds. They're mostly halides, carbonyls, cyclopentadienyls and β-diketonates, with no amide or alkoxide. Some vibrations, single points and gases' shapes were redone after its first scores.", "On 69 measured crystals the enthalpy's mean error was 13% in rev-vdW-DF2, 13% in r²SCAN-D4, 19% in r²SCAN+rVV10 and 11% in PBE0-D4, with biases of +8%, +3%, +17% and +3%. Part of that is the measurements', as two of one compound differ by 13% on average, in the 39 that have several. In rev-vdW-DF2 the change between 92 like pairs was off by 14 kJ/mol (81% of its mean size), with the right sign in 40 of the 53 changes of 10 kJ/mol or more.", "On 29, the kelvins at which a measured pressure is reached were off by 8%, 12%, 8% and 12%, in that order of methods, and the pressures by a mean 1.0, 1.6, 1.0 and 1.7 powers of ten. For the 16 metal-organics, hypothetical packings included, log10 of the calculated pressure over the measured one averaged +1.2, +1.9, +0.1 and +2.4, and 9 M(acac)3's entropies of sublimation were 12 to 20% too high, which r²SCAN+rVV10's high enthalpies offset.", "Hypothetical packings were off by 24% in 25 enthalpies and 15% in 6 temperatures, in rev-vdW-DF2. The worst temperature, ZrBr4's, was off by -44%.", "A second DFT program, our DFT code, repeated 44 early crystals' static energies on the same structures. It differed by a mean 1.5% in r²SCAN+rVV10, but was always lower in rev-vdW-DF2: by 4 to 7% for compounds with carbon, and by up to 18% for halides.", "In small crystals, 680 eV (six tested) or finer grids (five) moved the static energies by 0.6% at most. Another 3 Å on the least vacuum and the mesh's least repeat (eleven) moved them by up to 0.3%, or 2% in SbI3. A larger cell for the vibrations moved six crystals' entropies by up to 1.6%, and their lowest optical modes by up to 7%, but in 39 whose first cell had forces of over 0.04 eV/Å it moved the entropy by up to 6%, and in 17 of those a low mode by 10 to 58%. ", "For a random 30 early molecules of over 35 atoms, a longer search of the gas's shapes, from another seed, gained at most 0.6 kJ/mol (0.3% of the static energy). "], "spin": {"net_unpaired_electrons": "0", "about": "No other spin of the crystal's own molecule was calculated."}, "sublimation": [{"change": "Zn(hfac)2, crystal → Zn(hfac)2, gas", "static_energy_kJ_per_mol": {"rev-vdW-DF2": 109.7, "r²SCAN-D4": 113.8, "r²SCAN+rVV10": 137.4, "PBE0-D4": 98.1, "range": "39.3 kJ/mol, 34% of their mean size"}, "enthalpy_at_298_K_kJ_per_mol": {"rev-vdW-DF2": 104.3, "r²SCAN-D4": 108.4, "r²SCAN+rVV10": 131.9, "PBE0-D4": 92.7, "range": "39.2 kJ/mol, 36% of their mean size"}, "entropy_at_298_K_and_1_bar_J_per_mol_K": 250, "zero_point_change_kJ_per_mol": -2.9}], "vapour_pressure_over_the_crystal": {"°C": [25, 75, 125], "log10_Pa": {"r²SCAN-D4": [-0.9, 1.8, 3.8], "r²SCAN+rVV10": [-5.0, -1.7, 0.7], "PBE0-D4": [1.8, 4.1, 5.9]}, "K_at_which_it_is_133_Pa_(1_Torr)": {"rev-vdW-DF2": 342, "r²SCAN-D4": 356, "r²SCAN+rVV10": 434, "PBE0-D4": 304, "range": "130 K, 36% of their mean size"}}, "parts_of_the_first_static_energy_kJ_per_mol": {"parting_the_rigid_molecules_in_rev-vdW-DF2": 116.4, "their_relaxing_in_the_gas_in_rev-vdW-DF2": -6.7, "the_D4_term_of_r²SCAN-D4": 63.4, "the_D4_term_of_PBE0-D4": 110.4}, "in_rev-vdW-DF2": {"mean_bonds_Å": {"measured": {"Zn–O": 1.946}, "relaxed_crystal": {"Zn–O": 1.963}, "gas": {"Zn–O": 1.954}}, "crystal": {"density_g_per_cm3": 2.182, "short_contacts_between_molecules_Å": {"F···H": 2.4, "F···C": 3.02, "F···F": 2.77, "Zn···Zn": 3.57}, "lowest_optical_modes_at_Γ_cm-1": "11 15 16 18 21 23 26 26 29 30 30 31", "space_group": "C2/c", "hall_symbol": "-C 2yc", "cell_Å_and_degrees": [20.524, 7.447, 20.453, 90.0, 110.971, 90.0], "fractional_sites": "Zn 0.0000 0.2212 0.7500; Zn 0.0000 0.7415 0.7500; F 0.9192 0.5781 0.5299; F 0.8354 0.5019 0.5679; F 0.3580 0.8322 0.4909; F 0.5868 0.5624 0.5463; F 0.6466 0.4658 0.6523; F 0.5504 0.3265 0.5885; F 0.7437 0.8666 0.5803; F 0.8098 0.1060 0.6167; F 0.8305 0.9176 0.5439; F 0.8273 0.3245 0.7656; F 0.7702 0.5537 0.7867; F 0.8713 0.4738 0.8642; O 0.9371 0.3512 0.6685; O 0.0492 0.0814 0.7005; O 0.9249 0.8552 0.6729; O 0.9395 0.5994 0.7861; C 0.9880 0.2236 0.5895; C 0.9411 0.3293 0.6083; C 0.0371 0.1096 0.6355; C 0.8872 0.4365 0.5485; C 0.5812 0.4919 0.6052; C 0.8327 0.7161 0.7020; C 0.8608 0.8250 0.6631; C 0.8732 0.6137 0.7594; C 0.8101 0.9284 0.5999; C 0.8348 0.4922 0.7948; H 0.9848 0.2281 0.5353; H 0.7763 0.7077 0.6861"}, "gas": {"Zn(hfac)2": {"search": "The learned potential OrbMol-v2 relaxed 16 shaken starts, with any groups turned, and no other isomer tried. DFT relaxed the shape that it has in the crystal's start, and the potential's lowest. They ended within 0.3 kJ/mol.", "ligand_atoms_at_bonding_distance": "Zn has 4 O", "dipole_D": 0.03, "symmetry_within_0.3_Å": {"symmetry_number": 4}, "lowest_modes_cm-1": "12 12 14 17 17 18 18 85 85 86 87 105", "structure_Å": "Zn 0.000 0.000 0.000; F 4.405 -0.032 -1.469; F 3.340 1.078 -3.040; F 3.910 -1.017 -3.368; F 0.525 -4.099 -3.255; F -0.430 -4.435 -1.306; F -1.495 -3.325 -2.876; F -1.112 1.399 4.947; F 0.937 0.760 4.484; F -0.690 -0.717 4.536; F -3.847 2.597 -0.139; F -3.323 3.717 1.676; F -2.220 4.074 -0.189; O 1.687 0.274 -0.948; O -0.464 -1.684 -0.877; O 0.091 -0.031 1.952; O -1.314 1.441 -0.127; C 1.511 -1.742 -2.256; C -1.511 1.742 2.256; C 2.110 -0.554 -1.821; C 0.288 -2.212 -1.760; C -0.604 0.759 2.671; C -1.794 2.007 0.910; C 3.460 -0.133 -2.439; C -0.278 -3.537 -2.313; C -0.370 0.554 4.182; C -2.811 3.116 0.569; H 2.019 -2.329 -3.015; H -2.019 2.329 3.015"}}}, "doubts": ["Some of these results are doubtful; see the notes after them."], "notes_on_the_results": {"doubts": ["Free Zn(hfac)2 has 3 modes under 15 cm⁻¹ in size. Unless it's only a group's turning, such a mode swings too far in the harmonic model, and each may overstate the pressure two to four times."]}, "run_times": ["r²SCAN single point on a molecule, to choose its spin, in VASP (29 atoms): 102 s on 16 vCPUs (AMD EPYC).", "rev-vdW-DF2 relaxation of a crystal and its cell in VASP (116 atoms): 4,998 s on 16 vCPUs (AMD EPYC).", "rev-vdW-DF2 force constants of a crystal by finite differences in VASP, 22 runs (348 atoms): 7,387 to 37,451 s each on 32 vCPUs (AMD EPYC, Intel Xeon).", "phonons and free energies from the force constants, in Phonopy (116 atoms): 5 s on 4 vCPUs (AMD EPYC).", "single points on a crystal, up to r²SCAN+rVV10, in VASP (116 atoms): 1,605 s on 16 vCPUs (Intel Xeon).", "single points on a crystal, up to PBE0, in VASP (116 atoms): 11,105 s on 32 vCPUs (AMD EPYC).", "rev-vdW-DF2 single point on a molecule in its crystal's shape, in VASP, 2 runs (29 atoms): 168 to 174 s each on 16 vCPUs (AMD EPYC).", "a search of a molecule's shapes, with the learned potential OrbMol-v2 (29 atoms): 55 s on 8 vCPUs (AMD EPYC).", "rev-vdW-DF2 relaxation of a molecule in VASP, 2 runs (29 atoms): 1,769 to 2,697 s each on 16 vCPUs (AMD EPYC).", "rev-vdW-DF2 force constants of a molecule by finite differences in VASP (29 atoms): 2,937 s on 16 vCPUs (AMD EPYC).", "single points on a molecule, up to r²SCAN+rVV10, in VASP (29 atoms): 499 s on 16 vCPUs (AMD EPYC).", "single points on a molecule, up to PBE0, in VASP (29 atoms): 286 s on 16 vCPUs (AMD EPYC)."]}